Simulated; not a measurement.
{"formula": "ZrAuZn2", "space_group": "F-43m", "property": "Mössbauer parameters", "of": {"nucleus": "197Au"}, "method": {"name": "r²SCAN", "program": "dft", "known_error": "In our tests on ten salts, and no alloy, its splittings missed the measured ones by 0.4 mm/s on average, and by as much where they were small."}, "notes": ["The parameters are for atoms at rest. They are calculated with harder PAW data than usual. Velocities are for the γ ray of 77.3 keV.", "The line was fitted to shifts from −1.47 to +2.45 mm/s, so one outside that range may be further off.", "The values leave out spin–orbit coupling."], "caution": "The crystal's structure or ground state is in some doubt; see the notes after the results.", "values": {"sites": {"Au": {"isomer_shift_mm_per_s": null, "quadrupole_splitting_mm_per_s": 0}}}, "structure": {"cell": {"a": 6.469}, "sites": [["Zr", "4a", 0, 0, 0], ["Au", "4c", 0.25, 0.25, 0.25], ["Zn", "4b", 0.5, 0.5, 0.5], ["Zn", "4d", 0.75, 0.75, 0.75]], "relaxed_in": "r²SCAN", "starting_structure": "a calculated one from the Open Quantum Materials Database"}, "ground_state": {"method": "r²SCAN", "program": "dft", "energy_above_hull_meV_per_atom": 53, "magnetic_order": "none"}, "notes_on_the_results": {"notes": ["At Au the isomer shift comes out as +4.68 mm/s.", "By Löwdin's projections, Au's d orbitals hold 9.58 electrons. These counts move charge from anions to cations, so they compare only between sites with like neighbours, and to about 0.03 electron.", "The isomer shift is against a source in Pt, from the density at the nucleus by a straight line that is fitted to the measured shifts of 12 sites. It misses those by nearly a fifth of their range, so the shift isn't given as a value.", "The remaining notes are on the crystal's structure and ground state.", "The crystal lies 53 meV per atom above another structure of this formula, one from Alexandria in space group Cmcm."]}, "run_times": {"this_property": ["r²SCAN single point with electric field gradients, 2 runs (4 atoms, 800 eV cutoff): 29 s (18×18×18 k-mesh) and 64 s (25×25×25 k-mesh) on 4 vCPUs (AMD EPYC).", "r²SCAN single point (4 atoms, 15×15×15 k-mesh): 39 s on 4 vCPUs (Intel Xeon).", "Together these used 8.8 vCPU-minutes."]}}